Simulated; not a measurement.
{"formula": "Co6Al5Si", "space_group": "Cmmm", "property": "magnetic ground state among collinear orders", "method": {"name": "r²SCAN", "program": "dft", "known_error": "On metals of V to Ni other than oxides and halides in our tests, it told rightly whether a magnet has a net moment or is an antiferromagnet in 82 of 96, made strong magnets' net moments 14% too large on average, and gave moments to 13 of 22 that have no magnetic order. Its competing phases and elements may have used one too. Put on one zero, their energies agreed within 0.13 meV per atom in nine of ten, but about one magnetic run in fifty ended in another state."}, "notes": ["The moments are spins alone, and a site's is that within a sphere whose radius is about 0.4 of its atom's shortest bond.", "A label such as Co1 counts that element's sites, in the structure's order.", "r²SCAN can give a metal moments that are too large, or that the real one lacks, and can choose the wrong order."], "caution": "Some of these results are doubtful; see the notes after them.", "values": {"magnetic_order": "antiferromagnetic", "kind_of_order_is_decided_in_this_method": true, "net_moment_μB_per_formula_unit": 0.0, "site_moments_μB": {"Co1": [0.65, -0.65], "Co2": [0.68, -0.68]}, "list_of_orders": [{"order": "the ground state's order (spins opposed in all of the Co1–Co1 pairs at 2.71 Å, none of the Co1–Co2 pairs at 2.78 Å, all of the Co2–Co2 pairs at 2.86 Å and none at 2.88 Å)", "energy_meV_per_magnetic_atom": -17.6}, {"order": "spins opposed in none of the Co1–Co1 pairs at 2.71 Å, half of the Co1–Co2 pairs at 2.78 Å, none of the Co2–Co2 pairs at 2.86 Å and half at 2.88 Å", "energy_meV_per_magnetic_atom": -16.5}, {"order": "spins opposed in all of the Co1–Co1 pairs at 2.71 Å, none of the Co1–Co2 pairs at 2.78 Å, none of the Co2–Co2 pairs at 2.86 Å and none at 2.88 Å", "energy_meV_per_magnetic_atom": -2.8}, {"order": "parallel spins (0.5 μB on Co)", "energy_meV_per_magnetic_atom": 0}]}, "structure": {"cell": {"a": 4.016, "b": 12.056, "c": 5.549}, "sites": [["Co", "4k", 0, 0, 0.2591], ["Co", "8n", 0, 0.3372, 0.2541], ["Al", "2b", 0.5, 0, 0], ["Al", "4i", 0, 0.1672, 0], ["Al", "4j", 0, 0.169, 0.5], ["Si", "2c", 0.5, 0, 0.5]], "relaxed_in": "r²SCAN", "starting_structure": "a calculated one from the Alexandria database"}, "ground_state": {"method": "r²SCAN", "program": "dft", "energy_above_hull_meV_per_atom": 0}, "notes_on_the_results": {"notes": ["By their coarse meshes of k-points, the list's energies can be several meV off.", "Spins are opposed in all of the Co1–Co1 pairs at 2.67 Å and in all of the Co2–Co2 pairs at 2.73 Å. The spins form alternating (001) layers, 2.8 Å apart.", "This is the lowest state found from 35 collinear starts. The list's distances and energies, per Co, are from rougher runs with fewer k-points, on the structure relaxed from parallel spins. With the two compared states relaxed and with the full k-points, this state lies 23 meV per Co below parallel spins. The list leaves out further states, from −0.1 up."]}}